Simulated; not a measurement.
{"material": "amorphous SiO₂/largely crystalline HfO₂ with an oxide layer of Bi, at 3.6×10¹⁴ cations/cm²", "family": "thinner and thicker dipole layers between amorphous silica and largely crystalline hafnia", "design": {"dopant": "Bi", "codopant": null, "share": 50, "cations": 4}, "added_cations_1e14_per_cm2": {"Bi": 3.63}, "method": "Learned potentials made this structure. NEP89 quenched the two films, and PET-MAD relaxed them, and then, with every mass set to 25 u, melted the middle of the stack at 5000 K, held it at 3200 K for 4.5 ps, cooled it to 1400 K in 9 ps and then to 100 K, and relaxed it. r²SCAN at 500 eV (PAW, Γ point, dipole correction) then relaxed it for up to 12 steps, towards 0.12 eV/Å. Atoms tagged 0 stayed where the potentials put them, and those tagged 2 moved as one body. The undoped stacks' and crystalline oxides' values were calculated beforehand in the DFT code, with the same PAW files. A threshold shift is the vacuum step of a blank, which is the same stack with a layer of HfO₂, less this stack's. The blank's layer has as many cations as this one. What HSE06 adds to the blank is taken from a blank with eight. No cell was tested for whether bonds still join the silica to the hafnia.", "check_against_measurements": "At this dose the method failed its check. With La, Al and Y, mean shifts from the blank were 0.165 V off, where predicting no shift gives 0.166, though the three came out in the measured order. From the stack with no layer, which wasn't the check's zero, they were 0.05 V off. The measured values were interpolated or scaled from other doses, and the other elements and quantities are unchecked at this one. No measured shift was compared for Bi.", "limits": "There is no silicon channel, gate metal or fixed charge, and the layer was put at the interface by hand. The potentials have no explicit long-range electrostatics. PET-MAD's energies favour large dipoles more than r²SCAN's do, so it probably exaggerates differences between layers. The slab's free faces can set its gap. The melt's height is fixed by an assumed volume for each oxide, which the added thickness mostly repeats.", "note": "This is one small glass. Its step scatters from glass to glass by 0.6 to 1.2 V, depending on the layer, so only the mean of many is a prediction. A state's shares are as the DFT code divides it among the atoms, and another division would give other shares.", "zero_of_the_shifts": "The blank only adds HfO₂ to HfO₂, which should shift nothing, yet its vacuum step lies 0.21 ± 0.05 V from that of the stack with no layer, for an unknown cause. So the zero of these shifts is unsure by about that much, and those from the blank were mostly more negative than the measured ones.", "threshold_shift_of_all_cells_V": {"mean": -0.483, "standard_error": 0.069, "cells": 128, "mean_from_the_stack_with_no_layer": -0.269}, "r2SCAN": {"vacuum_step_hafnia_less_silica_eV": -1.548, "slab_gap_eV": 3.619, "highest_filled_state_shares": {"O": 0.85, "Si": 0.01, "Hf": 0.04, "Bi": 0.1}, "lowest_empty_state_shares": {"O": 0.45, "Si": 0.01, "Hf": 0.06, "Bi": 0.48}, "threshold_shift_V": 0.631, "largest_force_left_eV_per_angstrom": 0.072, "dopants": {"Bi": {"effective_coordination_number": 3.28, "oxygen_bond_angstrom": 2.16, "share_of_its_oxygens_on_Si": 0.43, "share_of_its_oxygens_on_Hf": 0.57}}, "Si_O_Si_bridges": 44, "oxygens_on_one_Si": 8, "O_O_bonds": 0}, "structure_from_the_learned_potentials": {"cell_angstrom": [10.5, 10.5, 28.0], "elements": "O Si O O O O O O Si Si O O O Si O O O Si O O Si O O O Si Si O Si Si Si Si O O O O O O Si Si O Si O Si O O O O O Si Si O O O Si O O O Si O O Si O Si O O Si Si O O O O O Hf O O O Hf O O O O O O O O O Hf O Hf O O O O O O O Hf O O O O O Hf O Hf O O O Hf O Hf Hf Hf O O O Hf O Hf Hf O O O Hf Hf O Hf O Hf O O Hf O O O Hf O Hf Hf Hf O Hf O O Bi Bi O O Bi O O O O Bi", "tags": "1100001100011111010100011011000110001000100101011100010010010101011010002121112222112222121221221112211112122222121211112112212221221111121221111111111111", "positions_angstrom": [[9.614, 1.932, 13.075], [0.862, 1.186, 9.358], [7.84, 9.416, 5.69], [8.157, 5.403, 7.479], [1.144, 0.239, 5.936], [3.814, 4.537, 5.677], [6.934, 8.927, 10.4], [6.965, 0.909, 9.653], [5.002, 1.686, 6.212], [2.759, 5.348, 6.64], [5.724, 2.92, 5.466], [1.16, 5.985, 13.727], [4.658, 10.236, 10.045], [3.885, 1.067, 10.592], [5.149, 5.077, 12.786], [7.933, 6.706, 11.269], [7.448, 3.324, 8.987], [9.183, 5.648, 11.299], [1.737, 1.59, 8.058], [3.927, 1.183, 12.227], [8.158, 5.497, 5.851], [0.932, 2.723, 5.738], [3.029, 6.828, 6.058], [9.197, 4.908, 9.88], [0.199, 8.952, 11.807], [9.995, 9.21, 8.742], [10.036, 8.725, 10.311], [0.345, 1.633, 12.066], [6.322, 9.556, 6.256], [4.019, 7.942, 6.674], [8.679, 4.283, 8.529], [5.053, 5.435, 10.069], [0.212, 6.197, 11.307], [1.177, 5.092, 6.538], [6.14, 9.698, 7.874], [0.122, 8.522, 5.694], [1.639, 2.408, 12.686], [4.744, 5.787, 8.536], [5.435, 4.437, 5.921], [9.903, 0.354, 8.792], [4.541, 5.931, 11.564], [5.652, 0.36, 5.595], [0.051, 3.935, 6.316], [2.92, 5.965, 11.658], [9.838, 3.474, 7.711], [4.853, 2.354, 10.119], [8.956, 8.503, 7.73], [2.302, 0.844, 10.209], [3.004, 1.825, 13.402], [6.202, 2.254, 9.13], [4.578, 7.365, 8.11], [5.369, 8.294, 5.842], [9.338, 4.465, 5.362], [6.79, 7.817, 11.582], [8.583, 6.984, 5.451], [2.973, 9.179, 6.583], [0.148, 2.121, 10.508], [1.333, 9.26, 6.54], [5.412, 1.902, 7.757], [8.981, 4.74, 12.614], [9.041, 8.372, 6.108], [9.728, 8.478, 13.037], [1.845, 1.586, 6.439], [7.021, 8.315, 13.117], [5.596, 4.886, 7.483], [1.504, 6.528, 12.234], [6.164, 10.003, 9.47], [3.397, 1.702, 6.029], [0.478, 0.02, 12.015], [3.217, 5.222, 8.222], [0.969, 8.95, 8.097], [6.674, 5.241, 5.222], [6.481, 7.783, 22.352], [2.57, 0.869, 14.605], [10.437, 6.044, 22.725], [1.364, 6.039, 18.975], [8.151, 9.498, 17.396], [4.324, 4.79, 16.714], [2.379, 9.54, 22.772], [5.184, 9.532, 22.721], [2.697, 4.285, 20.948], [10.478, 4.296, 20.762], [6.922, 7.746, 16.908], [6.528, 9.608, 18.599], [2.379, 6.034, 22.766], [7.953, 0.786, 20.961], [6.479, 0.783, 22.348], [7.625, 9.536, 22.778], [0.34, 4.247, 18.57], [10.484, 0.787, 20.765], [9.293, 9.494, 19.106], [10.429, 2.547, 22.716], [2.703, 0.785, 20.957], [1.558, 7.744, 17.064], [5.234, 7.777, 20.763], [7.956, 7.79, 20.967], [8.437, 8.051, 14.412], [4.026, 0.491, 17.065], [9.378, 7.886, 17.078], [5.227, 4.282, 20.756], [2.373, 2.539, 22.767], [1.387, 0.373, 16.971], [2.716, 9.389, 17.537], [9.295, 6.102, 19.047], [5.202, 0.767, 18.672], [10.486, 7.801, 20.772], [1.554, 4.57, 16.9], [7.95, 4.291, 20.955], [3.817, 6.034, 21.239], [7.62, 2.536, 22.767], [9.068, 6.04, 21.251], [1.23, 4.288, 22.345], [2.718, 6.079, 17.423], [5.232, 0.779, 20.76], [4.037, 9.462, 19.14], [5.182, 6.028, 22.717], [5.492, 7.813, 18.532], [8.583, 6.158, 15.145], [0.199, 7.757, 18.667], [8.091, 6.054, 17.386], [5.178, 2.535, 22.714], [6.913, 4.276, 17.23], [7.853, 2.499, 15.197], [1.235, 7.79, 22.355], [1.23, 0.789, 22.35], [4.063, 7.796, 17.128], [3.819, 9.536, 21.244], [7.625, 6.033, 22.776], [9.063, 2.54, 21.242], [4.031, 5.967, 19.051], [10.435, 9.548, 22.736], [3.814, 2.536, 21.237], [4.344, 2.629, 19.043], [9.438, 4.359, 17.072], [6.568, 6.102, 18.833], [8.247, 2.638, 17.219], [9.215, 0.792, 17.209], [6.475, 4.284, 22.344], [0.192, 0.779, 18.639], [9.072, 9.54, 21.256], [2.704, 7.788, 20.96], [5.326, 4.414, 18.529], [1.301, 2.466, 18.594], [1.336, 9.476, 19.012], [2.613, 2.038, 16.451], [10.076, 4.689, 14.405], [6.656, 1.696, 17.829], [1.591, 8.157, 12.054], [5.366, 4.283, 14.73], [3.801, 3.026, 14.217], [5.226, 7.399, 11.593], [9.284, 2.602, 19.079], [8.158, 9.849, 15.265], [7.871, 1.034, 13.802]]}, "structure_after_r2SCAN": {"cell_angstrom": [10.5, 10.5, 28.0], "elements": "O Si O O O O O O Si Si O O O Si O O O Si O O Si O O O Si Si O Si Si Si Si O O O O O O Si Si O Si O Si O O O O O Si Si O O O Si O O O Si O O Si O Si O O Si Si O O O O O Hf O O O Hf O O O O O O O O O Hf O Hf O O O O O O O Hf O O O O O Hf O Hf O O O Hf O Hf Hf Hf O O O Hf O Hf Hf O O O Hf Hf O Hf O Hf O O Hf O O O Hf O Hf Hf Hf O Hf O O Bi Bi O O Bi O O O O Bi", "tags": "1100001100011111010100011011000110001000100101011100010010010101011010002121112222112222121221221112211112122222121211112112212221221111121221111111111111", "positions_angstrom": [[9.843, 2.141, 13.123], [0.851, 1.186, 9.341], [7.84, 9.416, 5.69], [8.157, 5.403, 7.479], [1.144, 0.239, 5.936], [3.814, 4.537, 5.677], [7.031, 8.998, 10.344], [6.956, 0.944, 9.66], [5.002, 1.686, 6.212], [2.759, 5.348, 6.64], [5.724, 2.92, 5.466], [1.27, 6.136, 13.641], [4.656, 10.207, 9.942], [3.881, 1.016, 10.507], [5.206, 5.238, 12.696], [7.971, 6.767, 11.187], [7.448, 3.324, 8.987], [9.231, 5.73, 11.23], [1.737, 1.59, 8.058], [4.016, 1.044, 12.133], [8.158, 5.497, 5.851], [0.932, 2.723, 5.738], [3.029, 6.828, 6.058], [9.24, 4.945, 9.838], [0.214, 9.056, 11.786], [9.995, 9.21, 8.742], [10.038, 8.772, 10.312], [0.47, 1.754, 12.014], [6.322, 9.556, 6.256], [4.019, 7.942, 6.674], [8.679, 4.283, 8.529], [5.101, 5.433, 10.044], [0.257, 6.29, 11.243], [1.177, 5.092, 6.538], [6.14, 9.698, 7.874], [0.122, 8.522, 5.694], [1.844, 2.514, 12.462], [4.744, 5.787, 8.536], [5.435, 4.437, 5.921], [9.903, 0.354, 8.792], [4.578, 6.05, 11.475], [5.652, 0.36, 5.595], [0.051, 3.935, 6.316], [2.965, 6.102, 11.546], [9.838, 3.474, 7.711], [4.819, 2.352, 10.087], [8.956, 8.503, 7.73], [2.284, 0.788, 10.183], [3.15, 1.851, 13.225], [6.187, 2.275, 9.124], [4.578, 7.365, 8.11], [5.369, 8.294, 5.842], [9.338, 4.465, 5.362], [6.839, 7.884, 11.505], [8.583, 6.984, 5.451], [2.973, 9.179, 6.583], [0.179, 2.185, 10.452], [1.333, 9.26, 6.54], [5.412, 1.902, 7.757], [9.035, 4.804, 12.523], [9.041, 8.372, 6.108], [9.757, 8.552, 13.002], [1.845, 1.586, 6.439], [7.029, 8.402, 13.025], [5.596, 4.886, 7.483], [1.56, 6.665, 12.135], [6.189, 10.028, 9.446], [3.397, 1.702, 6.029], [0.442, 0.132, 11.994], [3.217, 5.222, 8.222], [0.969, 8.95, 8.097], [6.674, 5.241, 5.222], [6.493, 8.09, 21.963], [2.563, 0.98, 14.421], [10.449, 6.352, 22.336], [1.387, 6.362, 18.573], [8.15, 9.851, 17.045], [4.324, 5.046, 16.383], [2.391, 9.848, 22.383], [5.196, 9.839, 22.332], [2.71, 4.593, 20.559], [10.49, 4.604, 20.373], [6.959, 8.031, 16.488], [6.512, 9.885, 18.209], [2.392, 6.342, 22.377], [7.966, 1.094, 20.572], [6.492, 1.091, 21.959], [7.638, 9.844, 22.389], [0.367, 4.55, 18.215], [10.497, 1.095, 20.376], [9.311, 9.805, 18.722], [10.442, 2.855, 22.327], [2.716, 1.093, 20.568], [1.557, 8.053, 16.656], [5.247, 8.085, 20.374], [7.968, 8.098, 20.578], [8.421, 8.23, 14.363], [4.05, 0.814, 16.691], [9.386, 8.246, 16.632], [5.239, 4.59, 20.366], [2.386, 2.847, 22.378], [1.396, 0.712, 16.657], [2.717, 9.699, 17.115], [9.315, 6.43, 18.658], [5.202, 1.055, 18.304], [10.498, 8.109, 20.383], [1.529, 4.881, 16.507], [7.962, 4.599, 20.566], [3.83, 6.342, 20.85], [7.633, 2.844, 22.378], [9.08, 6.348, 20.862], [1.242, 4.596, 21.956], [2.721, 6.386, 17.007], [5.245, 1.086, 20.371], [4.031, 9.752, 18.737], [5.195, 6.335, 22.328], [5.48, 8.112, 18.124], [8.593, 6.292, 14.926], [0.212, 8.074, 18.255], [8.081, 6.308, 17.049], [5.191, 2.843, 22.325], [6.915, 4.525, 16.934], [7.706, 2.741, 14.873], [1.248, 8.098, 21.966], [1.243, 1.097, 21.961], [4.074, 8.096, 16.708], [3.832, 9.843, 20.855], [7.638, 6.341, 22.387], [9.076, 2.848, 20.853], [4.026, 6.29, 18.662], [10.448, 9.856, 22.347], [3.826, 2.844, 20.848], [4.343, 2.921, 18.662], [9.438, 4.611, 16.756], [6.555, 6.417, 18.451], [8.257, 2.895, 16.873], [9.262, 1.1, 16.819], [6.488, 4.592, 21.954], [0.212, 1.088, 18.276], [9.084, 9.848, 20.867], [2.716, 8.095, 20.571], [5.304, 4.72, 18.184], [1.335, 2.788, 18.252], [1.358, 9.758, 18.624], [2.634, 2.357, 16.115], [10.192, 4.834, 14.28], [6.719, 1.946, 17.552], [1.628, 8.291, 11.978], [5.545, 4.376, 14.542], [4.064, 2.988, 13.997], [5.265, 7.509, 11.436], [9.313, 2.88, 18.715], [8.109, 10.176, 14.956], [7.963, 1.266, 13.478]]}, "run_times": ["melt and quench of 2 cells with the learned potential PET-MAD, 64 runs (154 atoms): 1,754 to 5,091 s each on 4 vCPUs (AMD EPYC, Intel Xeon).", "r²SCAN relaxation, 128 runs (154 atoms): 95 to 1,143 s each on 16 vCPUs (AMD EPYC, Intel Xeon).", "HSE06 single point, 4 runs (154 atoms): 344 to 1,081 s each on 16 vCPUs (AMD EPYC, Intel Xeon)."]}